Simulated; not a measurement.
{"formula": "C18H15N5O", "space_group": "P-1", "property": "relaxed structure and formation energy", "method": {"name": "r²SCAN+rVV10", "program": "dft", "known_error": "On molecular and organic crystals with hydrogen in our tests, none with a Hubbard U, it put 14 formation energies 0.1 eV per atom below their measured enthalpies, and made volumes 5% too small, on average. Its competing phases and elements may have used any of our builds. Put on one zero, their energies agreed within 0.13 meV per atom in nine of ten, but about one magnetic run in fifty ended in another state."}, "notes": ["The hull is built from a list of measured and predicted phases of these elements, in the same method. Most of those were relaxed by a learned potential and then loosely by DFT, which in a few left the potential's cell as it was.", "The formation energy leaves out zero-point energy, which matters with so much hydrogen, and in our tests those of compounds rich in N–H bonds lay 0.06 to 0.19 eV per atom below their measured enthalpies.", "The cohesive energy is relative to free atoms, and not to free molecules.", "An organic compound can lie far above the hull and still keep, since its bonds change only over high barriers.", "The groups are judged by their atoms' distances, and leave out bonds to metals.", "A label such as C1 counts that element's sites, in the structure's order.", "The formation energy is relative to graphite, H₂ molecules, O₂ molecules and N₂ molecules.", "Our list of phases has no other structure of this formula, so none was compared.", "In a crystal of molecules, the gap in r²SCAN+rVV10 was typically 35 to 45% narrower than by G₀W₀ in our tests."], "caution": "Some of these results are doubtful; see the notes after them.", "values": {"formation_energy_eV_per_atom": -0.053, "energy_above_hull_meV_per_atom": 200, "cohesive_energy_eV_per_atom": 5.2, "band_gap_eV": 2.71, "gap_is_direct": false, "least_direct_gap_eV": 2.76, "density_g_per_cm3": 1.43, "volume_Å3_per_atom": 9.45, "magnetic_order": "none", "covalent_groups_of_non_metals_per_formula_unit": {"C18H13N5": 1, "H2O": 1}, "dimensions_of_bonding": 0, "is_polar": false, "nearest_neighbours_Å": {"H–O": 0.99, "H–N": 1.05, "C–H": 1.08, "C–N": 1.33, "C–C": 1.38}, "neighbours": {"C1, C6, C7, C13, C14 and C18": "1 H at 1.08 Å and 2 C at 1.38 to 1.40 Å (C–C–C 119 to 120°)", "C2, C3, C5, C12, C15 and C17": "1 H at 1.08 to 1.09 Å, 1 N at 1.33 to 1.34 Å and 1 C at 1.38 to 1.39 Å (N–C–C 123 to 124°)", "C4, C9 and C16": "3 C at 1.40 to 1.46 Å", "C8 and C10": "1 N at 1.37 Å and 2 C at 1.40 to 1.46 Å", "C11": "2 N at 1.33 and 1.36 Å and 1 C at 1.45 Å", "H1, H2, H3, H5, H6, H9, H10, H11, H12, H13, H14 and H15": "1 C at 1.08 to 1.09 Å", "H4 and H7": "1 O at 0.99 Å, facing 1 N at 1.75 to 1.81 Å (O–H···N 167 to 176°)", "H8": "1 N at 1.05 Å, facing 1 O at 1.66 Å (N–H···O 175°)", "O": "2 H at 0.99 Å (105° apart)", "N1, N2, N4 and N5": "2 C at 1.33 to 1.37 Å (106 to 117° apart)", "N3": "1 H at 1.05 Å and 2 C at 1.36 and 1.37 Å (C–N–C 108°)"}, "lowest_mixture_of_other_formulas": [{"formula": "C", "share_of_atoms": 0.449}, {"formula": "NH3", "space_group": "P2_13", "share_of_atoms": 0.41, "formation_energy_eV_per_atom": -0.365, "structure_is_from": "the Materials Project"}, {"formula": "NH4CH2O2N", "space_group": "Ibam", "share_of_atoms": 0.141, "formation_energy_eV_per_atom": -0.731, "structure_is_from": "the Materials Project"}], "energy_above_that_mixture_meV_per_atom": 200}, "structure": {"cell": {"a": 7.566, "b": 9.452, "c": 11.349, "alpha": 105.14, "beta": 103.2, "gamma": 100.52}, "sites": [["C", "2i", 0.025, 0.3108, 0.3471], ["C", "2i", 0.0919, 0.4674, 0.3929], ["C", "2i", 0.1061, 0.5047, 0.7793], ["C", "2i", 0.1148, 0.7561, 0.7693], ["C", "2i", 0.1403, 0.8802, 0.1979], ["C", "2i", 0.1346, 0.8884, 0.0773], ["C", "2i", 0.181, 0.6596, 0.8336], ["C", "2i", 0.1977, 0.919, 0.8186], ["C", "2i", 0.2636, 0.0058, 0.0643], ["C", "2i", 0.2721, 0.023, 0.9417], ["C", "2i", 0.3331, 0.1421, 0.8119], ["C", "2i", 0.3831, 0.0935, 0.2933], ["C", "2i", 0.357, 0.2469, 0.6333], ["C", "2i", 0.3866, 0.1122, 0.1769], ["C", "2i", 0.405, 0.4892, 0.199], ["C", "2i", 0.4072, 0.2602, 0.7629], ["C", "2i", 0.4299, 0.3687, 0.5965], ["C", "2i", 0.4675, 0.6044, 0.1524], ["H", "2i", 0.0419, 0.7901, 0.2103], ["H", "2i", 0.0291, 0.8055, 0.9951], ["H", "2i", 0.0803, 0.2415, 0.4011], ["H", "2i", 0.123, 0.7559, 0.4329], ["H", "2i", 0.1587, 0.4282, 0.8266], ["H", "2i", 0.2013, 0.522, 0.4829], ["H", "2i", 0.2293, 0.9141, 0.4318], ["H", "2i", 0.211, 0.9491, 0.6405], ["H", "2i", 0.2937, 0.7055, 0.9224], ["H", "2i", 0.2603, 0.1454, 0.5624], ["H", "2i", 0.3119, 0.3821, 0.1335], ["H", "2i", 0.3947, 0.3617, 0.4965], ["H", "2i", 0.4239, 0.5894, 0.0513], ["H", "2i", 0.4836, 0.1716, 0.3809], ["H", "2i", 0.4859, 0.2076, 0.1732], ["O", "2i", 0.1843, 0.8613, 0.4884], ["N", "2i", 0.0279, 0.5597, 0.3325], ["N", "2i", 0.2629, 0.9791, 0.3051], ["N", "2i", 0.2338, 0.9987, 0.7385], ["N", "2i", 0.3559, 0.1603, 0.935], ["N", "2i", 0.4559, 0.4997, 0.3225]], "relaxed_in": "r²SCAN+rVV10", "before_relaxation": {"source": "a measured one from the Crystallography Open Database", "space_group": "P-1", "cell": {"a": 8.151, "b": 9.521, "c": 11.506, "alpha": 103.8, "beta": 105.64, "gamma": 101.03}, "sites": [["C", "2i", 0.0219, 0.3055, 0.348], ["C", "2i", 0.0915, 0.4608, 0.3939], ["C", "2i", 0.1075, 0.5061, 0.7695], ["C", "2i", 0.1195, 0.7569, 0.7632], ["C", "2i", 0.1284, 0.8799, 0.1801], ["C", "2i", 0.1302, 0.8895, 0.0626], ["C", "2i", 0.1859, 0.6584, 0.8233], ["C", "2i", 0.204, 0.9189, 0.8142], ["C", "2i", 0.2614, 0.0014, 0.0558], ["C", "2i", 0.2735, 0.0202, 0.9351], ["C", "2i", 0.3397, 0.1418, 0.8105], ["C", "2i", 0.3666, 0.0797, 0.2821], ["C", "2i", 0.3729, 0.2479, 0.6363], ["C", "2i", 0.3786, 0.0994, 0.17], ["C", "2i", 0.4068, 0.4926, 0.1966], ["C", "2i", 0.413, 0.2596, 0.7635], ["C", "2i", 0.4464, 0.3683, 0.6013], ["C", "2i", 0.4716, 0.6062, 0.1517], ["H", "2i", 0.04, 0.8038, 0.1826], ["H", "2i", 0.0448, 0.8222, 0.989], ["H", "2i", 0.0701, 0.2446, 0.3918], ["H", "2i", 0.1403, 0.7702, 0.4419], ["H", "2i", 0.153, 0.4423, 0.811], ["H", "2i", 0.1879, 0.5009, 0.4685], ["H", "2i", 0.1956, 0.9008, 0.4255], ["H", "2i", 0.22, 0.9563, 0.6531], ["H", "2i", 0.2815, 0.6951, 0.8985], ["H", "2i", 0.2974, 0.1601, 0.5748], ["H", "2i", 0.3297, 0.4038, 0.1374], ["H", "2i", 0.4188, 0.3567, 0.5151], ["H", "2i", 0.4379, 0.5926, 0.065], ["H", "2i", 0.4495, 0.1463, 0.3572], ["H", "2i", 0.4658, 0.1789, 0.1709], ["O", "2i", 0.1845, 0.8633, 0.484], ["N", "2i", 0.0288, 0.556, 0.3379], ["N", "2i", 0.2441, 0.9717, 0.2901], ["N", "2i", 0.2452, 0.9994, 0.7358], ["N", "2i", 0.3586, 0.1584, 0.9319], ["N", "2i", 0.4469, 0.5012, 0.3185]]}}, "measured": ["Measured at an unlisted temperature: a = 8.151 Å, b = 9.521 Å, c = 11.506 Å, α = 103.80°, β = 105.64° and γ = 101.03° (Wang et al., Acta Crystallographica E, 2012; COD 2233338). The relaxed volume is 8.2% smaller. In the measured cell, the relaxed fractional coordinates put every atom but H within 0.21 Å of its measured place, and every H within 0.37 Å. A measured place of H is often rough, above all where it was found with X-rays, which hardly see H and put it too near the atom that it is bonded to."], "notes_on_the_results": {"notes": ["DFT reaches this structure both by itself and after a learned potential has taken the relaxation's first steps. No distortion of lower symmetry was looked for, except any that an order of spins or orbitals brings, so the crystal may be unstable against one.", "Its volume ends 8% smaller and its cell's a ends 7% shorter than in the measured structure from which it began. The calculation leaves out thermal and zero-point expansion.", "The strongest bonds, judged by their lengths, form separate C₁₈H₁₃N₅ and H₂O groups, and the shortest contact between those is H–O at 1.66 Å. Between atoms other than H it is O–N at 2.70 Å.", "No moments survive from a start with parallel spins.", "The band gap is indirect, from the zone-boundary point k = (0.5, 0, 0) to the zone-boundary point k = (−0.5, 0.5, 0.5). The least direct gap lies at a point near k = (0.48, 0.36, −0.37). Here k is in the reciprocal axes of the conventional cell."]}, "run_times": {"relaxation_and_ground_state": ["The learned potential PET-MAD, first guess at the structure, which DFT may not use (78 atoms): 55 s on 4 vCPUs (AMD EPYC).", "r²SCAN+rVV10 single point, 2 runs (78 atoms, 12 k-points, spin-polarised): 21 to 31 s each on 16 vCPUs (Intel Xeon).", "r²SCAN+rVV10 relaxation, 5 runs (78 atoms): from 33 s (12 k-points, 11 steps) to 75 s (60 k-points, 2 steps) on 16 vCPUs (Intel Xeon), summing to 4.2 min.", "r²SCAN+rVV10 single point with band energies, 2 runs (78 atoms, 18 k-points): 62 s (bands at 76 k-points) and 72 s (bands at 87 k-points) on 16 vCPUs (Intel Xeon).", "Together these used 2.0 vCPU-hours."]}}